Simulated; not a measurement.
{"formula": "RbCeCdTe3", "space_group": "Cmcm", "property": "a calculation that gave no result", "of": {"calculation": "a fit to the energies of spin orders", "settings": {"transition": "Néel"}}, "method": {"name": "a fit to the energies of spin orders, for the crystal as relaxed in r²SCAN+rVV10", "program": "The DFT code for the ground state"}, "notes": ["The remaining notes are on the crystal's structure and ground state.", "r²SCAN leaves the 4f electron of trivalent Ce at the Fermi level, which can make an insulator a metal. A partly filled 4f shell has several states in r²SCAN, and a calculation can end in one that is up to 0.1 eV per atom above the lowest.", "r²SCAN+rVV10 can choose the wrong magnetic order, or give one to a crystal that really has none."], "caution": "The crystal's structure or ground state is in some doubt; see the notes after the results.", "structure": {"cell": {"a": 4.613, "b": 15.912, "c": 12.066}, "sites": [["Rb", "4c", 0, 0.2496, 0.25], ["Ce", "4a", 0, 0, 0], ["Cd", "4c", 0, 0.5372, 0.25], ["Te", "4c", 0, 0.9281, 0.25], ["Te", "8f", 0, 0.3663, 0.5558]], "relaxed_in": "r²SCAN+rVV10", "starting_structure": "a calculated one from the Open Quantum Materials Database"}, "ground_state": {"method": "r²SCAN+rVV10", "program": "dft", "energy_above_hull_meV_per_atom": 0, "magnetic_order": "antiferromagnetic"}, "notes_on_the_results": {"notes": ["The script that sets up and analyses its runs stopped with an error, which tells nothing about the crystal or the program.", "The remaining notes are on the crystal's structure and ground state.", "Beside the open 4f shell of trivalent Ce, the gap in r²SCAN+rVV10 usually opens at the 4f levels, and one of this size was typically a third of HSE06's in our tests."]}, "run_times": {"this_calculation": ["r²SCAN+rVV10 single point, 10 runs (24 atoms, spin-polarised): from 83 s (12 k-points) to 12 min (15 k-points) on 16 vCPUs (Intel Xeon), summing to 34 min.", "r²SCAN+rVV10 single point, 2 runs (12 atoms, 24 k-points, spin-polarised): 2.2 to 3.0 min each on 4 vCPUs (Intel Xeon).", "UppASD, classical Heisenberg Monte Carlo temperature scan with the model's ground state, unfinished (4 spins and 8 couplings per cell, supercells of some thousands of spins): 57 s on 16 vCPUs (AMD EPYC).", "Together these used 9.7 vCPU-hours."]}}